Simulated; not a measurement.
{"film": "amorphous In–Ga oxide (In:Ga = 3:1)", "defect": "one H in an oxygen vacancy", "method": "Plane-wave PAW DFT in VASP 6.6.1, with the potentials In_d, Ga_d_GW, Zn, O and H, at 450 eV, in a periodic amorphous cell of about 72 metal atoms, made self-consistent at the one k-point (¼, ¼, ¼). Each run begins with a rough one in PBEsol, which in a charged cell gives a BRMIX warning, as it starts from neutral atoms. Every run is a single point at a structure that r²SCAN relaxed in our DFT code, in a cell that a learned potential had quenched. A defect's structure is a minimum from a search about one site. It needn't be the lowest there, nor its charge the stable one. The cell has one defect for about 100 O, and a uniform background cancels any charge. Its O are matched to the perfect film's by the least movement, which also names any vacant site, and a distance from the defect is from the nearest of that site and its H. r²SCAN and LAK are meta-GGAs, and HSE06 is a screened hybrid. A shift is a core electron's binding energy, as XPS sees it, less its element's mean in the perfect cell. An initial-state shift has no hole, and is that of the depth of r²SCAN's 1s level, for the metals too. A shift with the hole comes from the cost in total energy of taking an electron from one atom's O 1s, In 3d, Ga 2p or Zn 2p shell and out of the cell, while the valence electrons relax, without spin, and the atoms and the other core electrons are held. That cost less the 1s level's depth is set against its mean over eight O, or two atoms of that metal, drawn at random from the perfect cell, and the difference is added to the initial-state shift. A defect's cell is aligned with the perfect one on the levels of the half of the atoms that lie furthest from the defect. The atoms described are any hydroxyl's O, the nearest metal to any H on metal and, where electrons are trapped, the nearby metal or pair of metals whose spheres gain most s electrons in r²SCAN. Beside an H, those must also match the metals that hold the electrons in our DFT code. If that leaves no O or no metal, the most changed one is added, which is that within 4 Å whose 1s level the defect moves most, up or down. In, Ga and Zn count as bonded to O within 2.65, 2.35 and 2.5 Å, and to H within 2.45, 2.2 and 2.25, and H to O within 1.3.", "film's_making": "The film is modelled by 8 cubic, periodic and stoichiometric cells of 180 atoms, with no surface and no hydrogen of their own. A learned potential cooled each from a melt, at 10 K/ps from 1,900 to 700 K, at no pressure. r²SCAN relaxed the cells to zero pressure, though a cube keeps a shear stress of about 1 GPa, and aged them: it put a vacancy (neutral, and +2) or a proton at each O, or a hydride beside each metal atom, relaxed, undid that and relaxed again, and kept any form that was over 0.04 eV lower with no O–O or metal–metal bond. A wider search can still find lower ones. A sputtered or ALD film isn't made so, and its structure may differ.", "known_errors": "An initial-state shift can have the wrong sign beside a defect: in our first 450 or so defects, r²SCAN's hole added 0.4 to 1.0 eV at a hydroxyl, and took 0.3 to 1.0 eV from a metal with trapped electrons, 0.2 ± 0.1 from a hydride's metal and 0.1 ± 0.2 from an O beside a vacancy. Beside a charged defect that was alone, with no free carriers, the shifts would be roughly 0.2 eV higher for each positive charge and lower for each negative one, which can be 100% of them, and that isn't added. The few drawn atoms leave the zero of the shifts with a hole unsure by about 0.04 eV, or 8% of a shift of 0.5 eV. In five defects' cells, a cutoff of 600 eV or four k-points moved r²SCAN's shifts by at most 0.01 eV, or 2% of their mean size. Between gases, such shifts were within about 5% of those of PySCF with all electrons, though each metal had only two or three gases. No larger cell was tried, and no second code has repeated a film.", "lab_check": "Against hydroxyls' measured O 1s shifts in eight crystalline hydroxides and oxyhydroxides, r²SCAN's were 14% (0.16 eV) off on average, mostly too small, which passes our bar of 25%. LAK's and HSE06's were 12% off. In amorphous InGaZnO₄, ZnGa₂O₄ and ZnAl₂O₄, seven separations of O 1s from a metal's line, less the same in that metal's own oxide, were 92% (0.23 eV) off in r²SCAN, which misses that bar, though the sources themselves scatter by 0.1 to 0.3 eV. The shifts of metal–metal bonds in GaSe and InSe had the right sign and were 33% too small, but are too few for a test. No shift at a vacancy or a hydride was checked.", "series": "XPS shifts: single H atoms in oxygen vacancies in amorphous In–Ga oxide (In:Ga = 3:1)", "cell": {"name": "cell 8, site 112", "atoms_with_no_defect": "In54 Ga18 O108", "side_Å": 13.25, "film's_density_g/cm³": 6.51}, "charge": "−1", "hydrogen_is": "H on metal", "metals_about_the_vacant_site_in_the_perfect_film": "In3Ga", "atoms_within_4_Å_of_the_defect_or_described_below,_by_their_numbers_in_this_cell,_xyz_in_Å": "the vacant site: -0.45 0.20 0.37; H 179: 0.00 0.00 0.00; In 4: 0.31 1.45 -1.12; In 48: -0.17 -1.96 0.20; Ga 65: -2.86 0.09 1.02; O 136: -1.91 -1.56 1.50; In 30: -0.52 2.11 2.23; O 86: -0.71 2.94 0.11; O 168: -0.90 -2.08 -1.71; O 84: -2.17 0.75 2.69; O 96: 1.66 -2.16 1.13; O 154: -1.36 1.17 -2.39; O 116: 1.83 0.43 -2.36; O 129: -3.14 1.76 0.21; O 95: 3.19 0.29 0.32; O 104: -3.56 -0.93 -0.45; O 157: 2.02 2.76 -0.60; In 39: -1.28 -1.10 3.61; In 52: -1.64 -0.71 -3.12; Ga 68: 3.38 -0.17 -1.42; O 89: 0.77 -0.83 3.78; In 0: 3.26 -0.89 2.13", "about_this_form": ["In r²SCAN this form's highest filled level lies over the conduction edge or within 0.3 eV of it, so in a larger cell the band may take its electrons.", "Its H is bonded as at charge +1, and metals nearby trap the two further electrons. Except in Ga-rich films with no In, such forms nearly always lie over their site's form at +1 in HSE06, even with the Fermi level at the conduction edge."], "atoms": [{"line": "O 1s of atom 136", "is": "the most changed O within 4 Å", "neighbours_(and_how_many_O_each_metal_has)": "Ga at 1.96 Å (5 O), In at 2.22 Å (4 O), In at 2.25 Å (6 O), In at 2.27 Å (5 O)", "from_the_defect_Å": 2.55, "in_the_perfect_film": "Ga at 2.10 Å (5 O), In at 2.20 Å (5 O), In at 2.21 Å (5 O), In at 2.21 Å (6 O)", "moved_from_there_Å": 0.23, "initial-state_shift_in_r²SCAN_eV": 0.57, "of_which_the_change_from_the_perfect_film_eV": 0.41, "shift_with_the_hole_eV": {"r²SCAN": 0.41, "LAK": 0.42, "HSE06": 0.42}}, {"line": "In 3d of atom 4", "is": "the nearest metal to an H on metal", "neighbours": "O at 2.12, 2.19, 2.21, 2.22 and 2.41 Å; H at 1.85 Å; nearest metal In at 3.03 Å", "from_the_defect_Å": 1.85, "in_the_perfect_film": "O at 2.11, 2.11, 2.20, 2.20, 2.22 and 2.41 Å; nearest metal In at 3.02 Å", "moved_from_there_Å": 0.05, "initial-state_shift_in_r²SCAN_eV": 0.49, "of_which_the_change_from_the_perfect_film_eV": 0.21, "shift_with_the_hole_eV": {"r²SCAN": 0.27, "LAK": 0.26, "HSE06": 0.25}}, {"line": "In 3d of atom 30", "is": "a metal with a share of the trapped electrons", "neighbours": "O at 2.18, 2.24, 2.29 and 2.33 Å; nearest metal In at 3.00 Å", "from_the_defect_Å": 2.67, "in_the_perfect_film": "O at 2.07, 2.14, 2.19, 2.29, 2.31 and 2.49 Å; nearest metal Ga at 3.00 Å", "moved_from_there_Å": 0.16, "s_electrons_gained_in_r²SCAN": 0.24, "initial-state_shift_in_r²SCAN_eV": 0.4, "of_which_the_change_from_the_perfect_film_eV": 0.01, "shift_with_the_hole_eV": {"r²SCAN": -0.64, "LAK": -0.66, "HSE06": -0.78}}], "other_atoms_within_4_Å": {"columns": "the atom (and its neighbours), its distance from the defect in Å, its initial-state shift in r²SCAN, and the change in that from the perfect film, in eV", "rows": ["In 48 (4 O and 1 H, was 5 O) 1.97 0.05 0.32", "Ga 65 (5 O) 2.49 0.44 0.31", "O 86 (In3Ga) 2.77 0.11 0.03", "O 168 (In3) 2.84 -0.32 -0.08", "O 84 (In3Ga) 2.94 0.40 0.05", "O 96 (In2Ga) 2.95 -0.13 0.11", "O 154 (In2Ga) 2.99 0.37 -0.03", "O 116 (In3Ga) 3.02 0.48 -0.09", "O 129 (Ga3) 3.11 -0.18 0.07", "O 95 (In2Ga) 3.22 -0.13 0.02", "O 104 (In2Ga) 3.41 -0.27 -0.10", "O 157 (In4) 3.47 -0.01 -0.10", "In 39 (6 O) 3.59 0.17 0.12", "In 52 (4 O) 3.60 0.18 -0.07", "Ga 68 (4 O) 3.68 0.14 -0.05", "O 89 (In3) 3.77 -0.11 -0.01", "In 0 (6 O, was 5 O) 3.99 0.27 0.38"]}, "initial-state_shifts_in_r²SCAN_of_the_cell's_107_O": {"mean_change_from_the_perfect_film_of_the_12_within_4_Å_eV": 0.02, "greatest_eV": {"here": 0.62, "at_the_same_sites_in_the_perfect_film": 0.66}, "number_over_+0.8_eV": {"here": 0, "at_the_same_sites_in_the_perfect_film": 0}}, "rough_addition_to_the_shifts_beside_the_defect_if_it_were_alone,_with_no_background_or_free_carriers,_as_a_point_charge_in_the_film's_calculated_static_permittivity_eV": -0.17, "mean_seconds_for_one_hole_on_16_vCPUs,_with_the_last_two_starting_from_r²SCAN's_orbitals": {"the start in PBEsol": 322, "r²SCAN": 517, "LAK": 816, "HSE06": 2748}, "run_times": ["r²SCAN ground state, with core levels and field gradients, in VASP, 2 runs (180 atoms): 496 to 735 s each on 16 vCPUs (AMD EPYC, Intel Xeon).", "single points with a core hole in r²SCAN, then LAK, then HSE06, in VASP, 3 runs (180 atoms): 4,243 to 4,614 s each on 16 vCPUs (AMD EPYC).", "LAK ground state, with core levels and field gradients, in VASP (180 atoms): 1,023 s on 16 vCPUs (AMD EPYC).", "HSE06 ground state, with core levels and field gradients, in VASP (180 atoms): 3,236 s on 16 vCPUs (AMD EPYC)."]}